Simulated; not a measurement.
{"material": "amorphous Zn₆₂Ga₃₈ oxide", "family": "amorphous oxide semiconductors", "design": {"base": "Zn", "second": "Ga", "second_percent": 38, "third": null, "third_percent": 0, "fourth": null, "fourth_percent": 0}, "nominal_atomic_percent": {"Ga": 17.35, "O": 54.34, "Zn": 28.31}, "method": "One cell of this glass, which learned potentials quenched from the melt and DFT then relaxed. One cell's values scatter about the glass's. Springs kept the hot anions from pairing. So fast a quench leaves more disorder than a real glass has, and the composition may really crystallise or unmix. VASP then calculated the cells in r²SCAN+rVV10 at one k-point, without spin. A cell counts as relaxed if no force is over 0.15 eV/Å. A learned potential proposes how the ions follow a strain or a field, and directions in which it slides are pinned. That can leave one cell's modulus a fifth too high. The moduli are Voigt's averages, an upper bound. Neighbours are counted within 1.32 times the cation's usual distance to its three nearest anions, and their means are over the cations. The mean bond length averages each kind of bond's median. The formation energy is from the elements' crystals and molecules, whose runs had their own cutoff and k-meshes, with no correction. The electrons' responses are plain r²SCAN's. ε∞ is from our DFT code, by perturbation theory on a 3×3×3 mesh, with the cells as VASP had relaxed them. The ions' part of κ is VASP's, with Born charges from a finite field at one k-point. The spectrum is VASP's, of independent electrons on a 3×3×3 mesh, with the empty bands raised by HSE06's shift. Tauc's line is fitted where α is 30,000 to 200,000 per cm, and no gap is given where it ends well below the cells' lowest transitions. The index is at 633 nm, from our DFT code's ε∞, with that spectrum's dispersion.", "check_against_measurements": {"summary": "Against measurements on dense films and bulk glasses of oxides and oxynitrides, this method's mean error, and its root-mean-square error in a change, were: density 1% low and 5% (45 cases); Young's modulus 18% low and 21% (29 cases); index 1% high and 3% (34 cases); dielectric constant κ 3% low and 37% (76 cases); Tauc gap 13% low and 23% (31 cases, and 1 with no value). Over amorphous materials of all sorts, they were 1% high and 2% for 50 bond lengths, and 1% high and 13% for 53 coordination numbers. No formation energy or thermal conductivity was compared. Those cases had ε∞ from VASP's finite field at one k-point, so the index and κ with our DFT code's ε∞ haven't been compared with measurements.", "properties": {"density": {"bar": "met", "least_change_taken_as_resolved": "12%"}, "Young's modulus": {"bar": "missed, with an error in a change of 21% (23% among films), against a bar of 11% and 64% for predicting no change", "least_change_taken_as_resolved": "26%"}, "refractive index": {"bar": "missed, with an error in a change of 4.1% among films, against a bar of 3.5% and 19% for predicting no change", "least_change_taken_as_resolved": "7%"}, "dielectric constant κ": {"bar": "missed, with an error in a change of 37% (45% among films), against a bar of 15% and 90% for predicting no change", "least_change_taken_as_resolved": "57%"}, "mean bond length": {"bar": "missed, with an error in a change of 2.7% among films, against a bar of 2% and 22% for predicting no change", "least_change_taken_as_resolved": "4%"}, "mean coordination number": {"bar": "missed, with an error in a change of 13% (15% among films), against a bar of 10% and 69% for predicting no change", "least_change_taken_as_resolved": "17%"}}}, "atoms_in_the_cell": {"Ga": 18, "O": 56, "Zn": 29}, "density_g_per_cm3": 5.215, "youngs_modulus_gpa": 88.23, "mean_coordination": 4.213, "mean_bond_length_angstrom": 1.936, "formation_energy_ev_per_atom": -1.735, "static_dielectric_constant": 13.908, "refractive_index": 1.984, "bulk_modulus_gpa": 73.565, "shear_modulus_gpa": 33.932, "electronic_dielectric_constant": 3.77, "hse06_gap_between_levels_at_gamma_ev": 2.979, "failures": [], "structure_from_the_learned_potential": {"cubic_cell_side_angstrom": 11.015, "positions_angstrom": {"Ga": [[1.636, 5.631, 9.497], [3.453, 4.622, 5.049], [3.312, 2.751, 2.968], [0.004, 1.97, 1.491], [10.251, 7.567, 6.665], [6.247, 3.716, 4.814], [10.829, 9.934, 1.318], [10.671, 1.198, 6.968], [7.712, 9.497, 0.084], [1.835, 7.781, 1.535], [6.63, 3.787, 9.408], [5.351, 8.488, 6.346], [6.184, 5.43, 7.144], [5.405, 0.388, 1.595], [4.905, 8.658, 0.427], [1.063, 4.689, 6.634], [2.347, 7.516, 6.812], [2.34, 1.61, 5.411]], "O": [[3.202, 7.797, 0.268], [9.047, 10.248, 1.161], [10.602, 0.741, 8.797], [5.937, 4.124, 0.018], [6.931, 1.315, 1.378], [3.005, 4.596, 3.261], [10.046, 8.306, 8.335], [6.322, 9.53, 1.435], [5.157, 3.832, 8.124], [4.271, 2.245, 1.488], [7.578, 5.041, 5.743], [8.901, 5.075, 1.283], [10.799, 9.434, 3.089], [5.938, 8.979, 9.892], [2.016, 3.417, 5.618], [7.832, 2.565, 8.836], [5.93, 7.935, 4.688], [1.194, 0.501, 6.309], [4.537, 2.804, 4.4], [3.533, 8.868, 6.519], [4.007, 10.49, 0.735], [8.274, 7.196, 2.953], [8.3, 7.746, 10.731], [9.709, 1.929, 2.751], [2.405, 5.894, 5.973], [0.564, 8.578, 0.26], [1.63, 4.235, 8.293], [2.352, 1.259, 3.599], [5.732, 7.167, 7.547], [2.479, 8.87, 2.887], [5.128, 5.025, 5.613], [4.921, 10.894, 3.369], [7.802, 10.342, 3.895], [8.882, 8.131, 5.562], [9.998, 2.839, 6.52], [7.201, 5.435, 8.752], [6.571, 2.172, 5.915], [0.815, 6.549, 2.375], [2.653, 2.018, 9.842], [5.739, 6.927, 0.662], [7.009, 3.808, 3.173], [10.569, 5.728, 6.67], [2.035, 7.201, 8.608], [10.138, 2.535, 10.955], [3.03, 4.84, 10.48], [0.842, 8.278, 6.003], [9.055, 0.23, 6.784], [0.025, 5.83, 10.282], [1.376, 3.184, 1.745], [10.278, 4.708, 3.82], [6.284, 10.042, 6.727], [3.831, 0.966, 6.348], [2.385, 10.382, 9.115], [8.088, 10.645, 9.644], [0.815, 0.406, 0.865], [5.324, 0.971, 9.033]], "Zn": [[3.369, 3.501, 8.79], [9.939, 6.276, 2.578], [8.185, 2.109, 6.986], [8.941, 1.425, 9.935], [7.994, 9.989, 5.804], [10.02, 4.393, 10.904], [7.51, 6.791, 4.755], [4.611, 5.579, 0.121], [2.102, 8.687, 9.865], [8.362, 0.584, 2.509], [9.516, 10.106, 8.404], [5.269, 0.941, 4.921], [2.985, 10.676, 2.66], [1.076, 4.706, 3.005], [6.169, 9.301, 3.413], [1.134, 8.752, 4.228], [2.787, 10.541, 7.244], [3.836, 0.429, 10.03], [6.365, 10.458, 8.628], [8.899, 3.687, 2.772], [5.23, 1.944, 7.427], [6.189, 3.104, 1.581], [7.549, 6.502, 1.19], [9.467, 4.486, 5.593], [1.123, 0.799, 9.895], [2.752, 3.087, 0.396], [9.06, 8.878, 3.553], [10.128, 7.51, 10.11], [6.719, 7.224, 9.4]]}}, "structure_relaxed_by_dft": {"cubic_cell_side_angstrom": 10.882, "positions_angstrom": {"Ga": [[1.568, 5.55, 9.414], [3.268, 4.618, 5.095], [3.593, 2.721, 2.968], [0.148, 1.879, 1.574], [9.953, 7.432, 6.634], [6.18, 3.568, 4.849], [10.724, 9.83, 1.315], [10.657, 1.088, 6.589], [7.665, 9.333, 0.007], [1.802, 7.753, 1.671], [6.652, 3.925, 9.377], [5.145, 8.373, 6.115], [6.075, 5.378, 7.044], [5.459, 0.5, 1.522], [4.858, 8.62, 0.454], [0.781, 4.316, 6.623], [2.081, 7.381, 6.692], [2.479, 1.506, 5.191]], "O": [[3.137, 7.755, 0.344], [9.02, 10.33, 0.901], [10.82, 0.571, 8.348], [6.048, 4.508, 0.116], [7.052, 1.423, 1.157], [3.081, 4.494, 3.253], [9.58, 8.166, 8.289], [6.35, 9.586, 1.33], [5.169, 3.846, 8.116], [4.428, 2.329, 1.385], [7.416, 4.965, 5.64], [8.79, 4.791, 1.203], [10.528, 9.484, 3.107], [5.837, 8.778, 9.721], [2.046, 3.243, 5.629], [7.933, 2.668, 9.057], [5.707, 7.773, 4.474], [1.184, 0.228, 5.712], [4.625, 2.523, 4.458], [3.334, 8.681, 6.318], [4.031, 10.439, 0.673], [8.184, 6.98, 2.852], [8.155, 7.552, 10.665], [9.702, 1.808, 2.813], [2.069, 5.747, 5.891], [0.5, 8.424, 0.29], [1.592, 4.127, 8.246], [2.352, 1.38, 3.348], [5.721, 7.161, 7.353], [2.316, 8.972, 2.957], [4.975, 4.901, 5.583], [4.937, 10.848, 3.261], [7.673, 10.155, 3.808], [8.592, 7.996, 5.499], [10.199, 2.902, 6.456], [7.272, 5.442, 8.52], [6.642, 2.145, 6.047], [0.82, 6.41, 2.328], [2.654, 2.053, 9.78], [5.543, 6.997, 1.172], [6.98, 3.666, 3.213], [10.297, 5.62, 6.717], [1.893, 7.135, 8.526], [10.17, 2.149, 10.767], [3.061, 4.873, 10.358], [0.614, 8.29, 6.012], [8.94, 0.321, 6.611], [10.817, 5.622, 10.177], [1.236, 3.338, 1.547], [10.195, 4.612, 3.804], [6.051, 10.002, 6.459], [3.775, 0.872, 6.364], [2.371, 10.254, 8.999], [7.932, 10.483, 9.409], [1.055, 0.334, 0.985], [5.368, 1.007, 8.992]], "Zn": [[3.361, 3.523, 8.697], [9.837, 6.079, 2.404], [8.196, 2.077, 7.249], [8.381, 1.293, 10.417], [7.887, 9.881, 5.725], [9.926, 4.043, 10.696], [7.274, 6.636, 4.572], [4.429, 5.776, 0.348], [2.028, 8.608, 9.792], [8.334, 0.504, 2.512], [9.507, 10.067, 8.323], [5.394, 0.645, 5.034], [2.801, 10.685, 2.259], [1.132, 4.626, 3.014], [6.022, 9.156, 3.245], [1.046, 9.316, 4.428], [2.618, 10.334, 7.133], [3.768, 0.444, 9.816], [6.191, 10.267, 8.442], [8.86, 3.548, 2.796], [5.156, 1.944, 7.368], [6.291, 3.234, 1.497], [7.343, 6.215, 1.119], [9.266, 4.487, 5.5], [0.977, 1.079, 9.801], [2.774, 3.159, 0.445], [8.929, 8.617, 3.552], [9.981, 7.319, 10.01], [6.872, 7.247, 9.049]]}}, "run_times": ["r²SCAN response to a field in our DFT code, 4 runs (103 atoms): 27 to 28 s each on one H100."]}